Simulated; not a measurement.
{"formula": "CaFeSiO5", "space_group": "C2/c", "property": "orbital make-up of the electronic states", "method": {"name": "r²SCAN+U (U = 2.5 eV on Fe), with Löwdin's projections of the states", "program": "our DFT code", "known_error": "In our tests on eleven compounds of Cr to Ni, VASP's U, which acts on other orbitals than our DFT code's, gave the d states 1 to 9 points more of the valence edge, in one made the lowest empty state another band's, and moved the d states' centre up by up to 0.4 eV and the anion's p down by up to 0.6 in the five where those were compared, while another choice of orbitals often changes a share by 10 to 60% of itself."}, "notes": ["Our DFT code projects the states on free atoms' orbitals, made orthogonal by Löwdin's method, and our own script averages over energy, so counts and shares are approximate.", "A shell's centre is the mean energy of the middle 80% of its filled states, over all its element's atoms, and its marks are the means around their 10% and 90% points. Its count includes its share of the bonds, so a formally empty shell has one too.", "What a shell has below the lowest energy that is counted, as in the 2s bands of N, O and F, is left out, so its count can be short.", "Energies are from the valence-band top, and states are counted down to −12 eV. A shell may have gaps between its marks, so its centre is a mean and needn't be a level. Weight in a distant band can pull a mark far out, and the centre too.", "The U lowers the filled states of the shell that it acts on and raises the empty ones, so these figures depend on its size.", "The shares of the highest filled and the lowest empty state are means over any states that are degenerate with them. Those within 0.3 eV can differ, since a flatter band nearby can outweigh that state.", "The rest of the states lies in shells that aren't named, such as most elements' outer s, or in no orbital, as between the atoms. Most metals' empty p shells aren't projected on, so their neighbours' counts and shares take in part of that weight.", "The empty d shell of Ca is projected on for the shares, and not for the counts.", "The d shell of Ca is wide enough to take in part of the neighbours' states, so its weight in the filled states can be too high.", "The remaining notes are on the crystal's structure and ground state.", "In our tests on oxides, the gap in r²SCAN with a U missed measured ones by 0.5 eV on average, and was about as often too wide as too narrow.", "r²SCAN+U can choose the wrong magnetic order, or give one to a crystal that really has none."], "caution": "The crystal's structure or ground state is in some doubt; see the notes after the results.", "values": {"filled_shells": {"Fe 3d": {"electrons_per_atom": 5.6, "centre_eV": -5.65, "lower_mark_eV": -7.2, "upper_mark_eV": -1.9}, "Si 3p": {"electrons_per_atom": 0.9, "centre_eV": -4.01, "lower_mark_eV": -5.7, "upper_mark_eV": -2.0}, "O 2p": {"electrons_per_atom": 5.1, "centre_eV": -2.56, "lower_mark_eV": -5.6, "upper_mark_eV": -0.7}}, "shares_within_0.3_eV_of_the_valence_band_top_percent": {"O 2p": 82, "Fe 3d": 13, "Ca 3d": 1, "Si 3p": 1, "the rest": 3}, "shares_within_0.3_eV_of_the_conduction_band_bottom_percent": {"O 2p": 65, "Fe 3d": 27, "Ca 3d": 2, "Si 3p": 1, "the rest": 6}, "shares_of_the_highest_filled_state_percent": {"O 2p": 84, "Fe 3d": 12, "Ca 3d": 1, "Si 3p": 1, "the rest": 3}, "shares_of_the_lowest_empty_state_percent": {"O 2p": 63, "Fe 3d": 28, "Ca 3d": 3, "Si 3p": 1, "the rest": 6}}, "structure": {"cell": {"a": 6.459, "b": 8.826, "c": 6.814, "beta": 113.87}, "sites": [["Ca", "4e", 0, 0.3295, 0.25], ["Fe", "4a", 0, 0, 0], ["Si", "4e", 0, 0.6791, 0.25], ["O", "4e", 0, 0.0684, 0.25], ["O", "8f", 0.1029, 0.2177, 0.6134], ["O", "8f", 0.1872, 0.4392, 0.9142]], "relaxed_in": "r²SCAN+U (U = 2.5 eV on Fe)", "starting_structure": "a calculated one from the Alexandria database"}, "ground_state": {"method": "r²SCAN+U", "program": "our DFT code", "energy_above_hull_meV_per_atom": 82, "magnetic_order": "antiferromagnetic"}, "notes_on_the_results": {"notes": ["The remaining notes are on the crystal's structure and ground state.", "The electrons with a U may settle in several states, and this is the lowest that a search found in this cell."]}, "run_times": {"this_property": ["Our DFT code, r²SCAN+U single point with density of states, 2 runs (32 atoms, 100 k-points, 630-point k-mesh for the density of states, spin-polarised): 1.7 to 1.9 min each on 16 vCPUs (AMD EPYC).", "Of these, the runs added for the analysis of the shells (methods run: r²SCAN+U) used 27 vCPU-minutes.", "Of these, the runs added for the analysis of the band edges (methods run: r²SCAN+U) used 31 vCPU-minutes.", "A calculation may also rest on runs that weren't added for it."]}}